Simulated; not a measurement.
{"formula": "LaTi2Ir2", "space_group": "I4/mmm", "property": "electric field gradients and quadrupole couplings", "method": {"name": "r²SCAN", "program": "dft", "known_error": "These runs use's own PAW data, which differ from the ground state's."}, "notes": ["The gradients are for atoms at rest. Vzz is the tensor's principal value of largest size. A coupling is the size of eQVzz/h, for the isotope's tabulated quadrupole moment Q (Stone, IAEA, INDC(NDS)-0833, 2021).", "Spin–orbit coupling is left out, which can move the gradients at and beside Ir. In our tests it moved some heavy elements' by next to nothing, and Bi's in Bi₂Se₃ by over half."], "caution": "Some of these results are doubtful; see the notes after them.", "values": {"sites": {"La": {"Vzz_1e21_V_per_m2": 5.82, "asymmetry": 0.0, "isotope": "139La", "quadrupole_coupling_size_MHz": 29.0, "highest_NQR_line_MHz": 6.21}, "Ti": {"Vzz_1e21_V_per_m2": 3.91, "asymmetry": 0.0, "isotope": "49Ti", "quadrupole_coupling_size_MHz": 23.4, "highest_NQR_line_MHz": 5.01}, "Ir": {"Vzz_1e21_V_per_m2": -25.2, "asymmetry": 0.0, "Vzz_axis": "along c (towards a neighbouring Ir)", "isotope": "191Ir", "quadrupole_coupling_size_MHz": 497, "highest_NQR_line_MHz": 249}}}, "structure": {"cell": {"a": 4.302, "c": 10.825}, "sites": [["La", "2a", 0, 0, 0], ["Ti", "4d", 0, 0.5, 0.25], ["Ir", "4e", 0, 0, 0.376]], "relaxed_in": "r²SCAN", "starting_structure": "a calculated one from the Open Quantum Materials Database"}, "ground_state": {"method": "r²SCAN", "program": "dft", "energy_above_hull_meV_per_atom": 0, "magnetic_order": "none"}, "notes_on_the_results": {"notes": ["By Löwdin's projections in the DFT code, Ir's d orbitals hold 8.03 electrons, and dxy + dx²−y² − (dxz + dyz)/2 − dz² is +0.02, with z along the axis of Vzz. These counts move charge from anions to cations, so they compare only between sites with like neighbours, and to about 0.03 electron. A positive imbalance makes Vzz more positive, but uneven p orbitals, which aren't counted, often outweigh it.", "The gradient at Ir is less sure than the known error says.", "At La and Ti, a coarser mesh of k-points may change the gradient by up to a quarter, or by 0.04 × 10²¹ V/m² where it is small."]}, "run_times": {"this_property": ["r²SCAN single point with electric field gradients (5 atoms, 4,000 k-points): 41 s on 4 vCPUs (Intel Xeon).", "r²SCAN single point with electric field gradients on a coarser k-mesh as a check (5 atoms, 1,944 k-points): 16 s on 4 vCPUs (Intel Xeon).", "r²SCAN single point (5 atoms, 864 k-points): 13 s on 4 vCPUs (AMD EPYC).", "Together these used 4.7 vCPU-minutes."]}}